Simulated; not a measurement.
{"material": "amorphous SiO₂/largely crystalline HfO₂ with an oxide layer of 75% Tm and 25% C", "family": "dipole layers between amorphous silica and largely crystalline hafnia", "design": {"dopant": "Tm", "codopant": "C", "share": 25}, "added_cations_1e14_per_cm2": {"C": 1.81, "Tm": 5.44}, "method": "Learned potentials made this structure. NEP89 quenched the two films, and PET-MAD relaxed them, and then, with every mass set to 25 u, melted the middle of the stack at 5000 K, held it at 3200 K for 4.5 ps, cooled it to 1400 K in 9 ps and then to 100 K, and relaxed it. r²SCAN in our DFT code at 500 eV (PAW, Γ point, dipole correction) then relaxed it for up to 12 steps, towards 0.12 eV/Å. Atoms tagged 0 stayed where the potentials put them, and those tagged 2 moved as one body. The undoped stacks' and crystalline oxides' values were calculated beforehand in our DFT code, with the same PAW files. A threshold shift is the vacuum step of a blank, which is the same stack with a layer of HfO₂, less this stack's. The learned potential is poor for open 4f shells, so it melted Lu in place of Tm, and only the DFT relaxation tells the two apart. There Tm is trivalent, with its 4f electrons held in the core, so their levels are left out of the gap. In trials with C alone, no chain of bonds joined the silica to the hafnia in 12 of 16 cells. The shift of such a cell is that of two separate faces with the oxide between them, and not of a bonded gate stack. About half of the carbon was free CO₂.", "check_against_measurements": "This method missed its check: for six elements, differences between mean shifts were 0.32 V off, where 0.25 was allowed and predicting no change gives 0.44. That supports a large change's direction, and not its size. The other quantities are unchecked. No measured shift was compared for C. No measured shift was compared for Tm.", "limits": "There is no silicon channel, gate metal or fixed charge, and the layer was put at the interface by hand. The potentials have no explicit long-range electrostatics. PET-MAD's energies favour large dipoles more than r²SCAN's do, so it probably exaggerates differences between layers. The slab's free faces can set its gap. The melt's height is fixed by an assumed volume for each oxide, which the added thickness mostly repeats.", "note": "This is one small glass. Its step scatters from glass to glass by 0.6 to 1.2 V, depending on the layer, so only the mean of many is a prediction. A state's shares are as our DFT code divides it among the atoms, and another division would give other shares.", "caution": "Some of these results are doubtful; see the notes after them.", "zero_of_the_shifts": "The blank only adds HfO₂ to HfO₂, which should shift nothing, yet its vacuum step lies 0.26 ± 0.05 V from that of the stack with no layer, for an unknown cause. So the zero of these shifts is unsure by about that much, and those from the blank were mostly more negative than the measured ones.", "threshold_shift_of_all_cells_V": {"mean": -0.318, "standard_error": 0.092, "cells": 124, "mean_from_the_stack_with_no_layer": -0.047}, "r2SCAN": {"vacuum_step_hafnia_less_silica_eV": -0.967, "slab_gap_eV": 4.219, "highest_filled_state_shares": {"Si": 0.0, "O": 0.95, "Hf": 0.03, "Tm": 0.02, "C": 0.0}, "lowest_empty_state_shares": {"Si": 0.0, "O": 0.4, "Hf": 0.59, "Tm": 0.01, "C": 0.0}, "threshold_shift_V": -0.899, "largest_force_left_eV_per_angstrom": 0.334, "dopants": {"C": {"effective_coordination_number": 2.9, "oxygen_bond_angstrom": 1.274, "share_of_its_oxygens_on_Si": 0.33, "share_of_its_oxygens_on_Hf": 0.17}, "Tm": {"effective_coordination_number": 5.24, "oxygen_bond_angstrom": 2.215, "share_of_its_oxygens_on_Si": 0.35, "share_of_its_oxygens_on_Hf": 0.58}}, "Si_O_Si_bridges": 42, "oxygens_on_one_Si": 12, "O_O_bonds": 0}, "structure_from_the_learned_potentials": {"cell_angstrom": [10.5, 10.5, 29.0], "elements": "Si O O O O Si O Si O O O O O O O O Si O O O O Si Si O Si Si Si Si O O O O O O O O O Si O O O Si Si O O O Si O Si Si Si Si O O Si O O O O O O O Si Si O O Si Si O Si O O O O O O O Hf O O O O O O Hf Hf Hf Hf Hf Hf Hf O O Hf Hf Hf Hf Hf Hf Hf Hf Hf Hf O O O O O Hf O O O Hf O O Hf O O O O O O O O O O O O O Hf O O Hf O O O O O Hf O O O O O O Tm O Tm O Tm O C O O O O O O O C Tm O O Tm Tm", "tags": "000001100110010111111111100010001000000110111110011101001001010011111110221112121112121112222121111112212212211121221112221222122211222211122112111111111111111111111", "positions_angstrom": [[9.438, 1.567, 7.164], [3.667, 6.087, 7.324], [10.252, 8.343, 5.544], [7.912, 2.169, 7.317], [0.241, 3.894, 8.445], [0.866, 7.797, 11.766], [5.633, 2.879, 16.563], [0.986, 3.529, 7.072], [6.335, 0.138, 7.079], [5.631, 6.416, 9.031], [5.196, 0.978, 11.796], [3.45, 8.221, 8.847], [4.907, 9.695, 5.187], [0.985, 1.818, 10.947], [9.073, 8.654, 8.043], [0.2, 3.712, 12.669], [1.02, 5.063, 12.163], [6.865, 10.154, 10.452], [0.869, 5.157, 10.524], [6.46, 0.283, 14.262], [2.438, 7.694, 11.621], [7.224, 8.846, 11.366], [6.859, 5.028, 13.85], [4.828, 5.438, 10.856], [10.137, 4.923, 9.51], [6.342, 1.71, 7.434], [2.511, 9.424, 8.257], [1.383, 8.343, 5.747], [0.411, 9.128, 12.626], [2.467, 2.821, 7.194], [5.47, 8.047, 7.127], [5.261, 2.635, 6.618], [5.245, 5.186, 14.086], [9.355, 0.16, 6.384], [1.267, 4.969, 6.398], [10.402, 2.577, 6.308], [9.43, 6.233, 8.784], [3.481, 10.419, 5.599], [10.253, 1.352, 8.558], [1.748, 10.316, 9.368], [6.141, 8.122, 12.299], [2.72, 5.62, 6.077], [2.528, 1.017, 14.726], [8.992, 4.143, 10.356], [7.285, 2.326, 11.09], [7.628, 6.316, 14.478], [0.593, 2.144, 12.513], [7.583, 8.795, 5.798], [6.082, 9.27, 6.263], [6.259, 1.158, 10.561], [5.184, 0.962, 13.448], [9.304, 7.739, 9.37], [2.229, 6.995, 5.313], [9.801, 10.41, 10.624], [9.071, 9.065, 6.455], [2.196, 9.582, 5.028], [9.859, 1.117, 12.927], [1.453, 8.596, 7.353], [3.56, 4.339, 5.411], [7.998, 7.851, 10.34], [3.37, 10.364, 7.239], [0.123, 7.94, 10.292], [4.518, 7.212, 8.136], [3.714, 2.834, 6.098], [7.221, 4.747, 12.281], [5.134, 7.889, 15.962], [9.728, 10.144, 12.234], [7.543, 3.907, 10.964], [1.8, 1.788, 13.494], [0.476, 0.726, 9.848], [5.876, 1.681, 9.048], [3.457, 1.497, 5.168], [0.313, 9.897, 21.945], [3.817, 2.123, 22.153], [2.974, 2.183, 15.799], [8.302, 9.395, 12.549], [7.691, 6.132, 17.654], [7.316, 0.651, 23.534], [5.529, 0.745, 19.722], [7.311, 9.897, 21.947], [3.827, 0.285, 14.032], [9.064, 2.937, 16.656], [0.369, 1.331, 18.626], [5.563, 7.058, 23.965], [5.687, 2.435, 18.611], [3.815, 0.65, 23.532], [2.055, 2.478, 18.427], [7.243, 10.015, 19.791], [2.021, 5.858, 17.066], [2.064, 8.488, 22.43], [9.064, 3.242, 22.449], [9.062, 4.616, 23.918], [2.065, 1.801, 23.969], [9.028, 7.827, 17.573], [5.564, 8.488, 22.429], [0.059, 10.044, 19.867], [4.294, 3.657, 15.282], [3.951, 4.957, 19.784], [7.605, 5.169, 19.801], [0.453, 4.975, 19.92], [3.897, 9.942, 19.841], [7.313, 5.908, 23.544], [3.813, 5.908, 23.543], [5.75, 5.997, 19.819], [9.063, 7.057, 23.964], [5.562, 9.862, 23.896], [3.856, 5.976, 17.988], [2.062, 4.616, 23.918], [5.565, 3.24, 22.45], [10.457, 6.403, 16.769], [0.169, 9.008, 18.11], [2.987, 0.706, 18.484], [0.313, 5.907, 23.542], [6.571, 4.594, 9.758], [3.812, 4.648, 21.964], [0.315, 0.651, 23.532], [9.36, 6.14, 19.656], [7.304, 8.753, 18.284], [2.85, 7.691, 16.153], [0.313, 4.649, 21.963], [5.564, 4.616, 23.918], [7.314, 4.65, 21.963], [2.119, 5.983, 19.877], [0.314, 2.126, 22.154], [9.067, 9.86, 23.897], [2.063, 7.057, 23.963], [7.334, 1.171, 17.862], [3.814, 7.371, 22.148], [0.313, 7.371, 22.146], [9.064, 8.487, 22.43], [1.006, 4.236, 18.012], [3.916, 8.807, 18.258], [2.066, 3.24, 22.449], [9.065, 1.8, 23.971], [7.314, 7.371, 22.146], [7.316, 2.126, 22.155], [8.84, 0.772, 19.989], [1.98, 3.281, 20.275], [8.965, 2.26, 18.564], [5.567, 1.8, 23.972], [2.065, 9.863, 23.898], [9.038, 8.789, 20.316], [5.574, 8.731, 20.321], [3.809, 9.896, 21.944], [3.863, 3.413, 18.377], [3.904, 6.538, 12.499], [3.849, 7.829, 14.188], [5.532, 7.447, 18.214], [0.28, 6.477, 12.587], [6.988, 8.461, 14.441], [2.526, 4.996, 12.661], [3.959, 7.792, 15.424], [5.157, 2.513, 13.905], [5.436, 3.464, 20.358], [8.492, 8.547, 15.885], [7.326, 3.628, 18.604], [2.715, 4.882, 15.632], [9.25, 3.56, 20.207], [1.678, 10.457, 15.543], [5.633, 5.469, 9.936], [8.771, 5.052, 16.132], [7.54, 3.834, 14.725], [1.973, 9.278, 20.252], [7.307, 1.934, 15.666], [2.095, 9.502, 17.282]]}, "structure_after_r2SCAN": {"cell_angstrom": [10.5, 10.5, 29.0], "elements": "Si O O O O Si O Si O O O O O O O O Si O O O O Si Si O Si Si Si Si O O O O O O O O O Si O O O Si Si O O O Si O Si Si Si Si O O Si O O O O O O O Si Si O O Si Si O Si O O O O O O O Hf O O O O O O Hf Hf Hf Hf Hf Hf Hf O O Hf Hf Hf Hf Hf Hf Hf Hf Hf Hf O O O O O Hf O O O Hf O O Hf O O O O O O O O O O O O O Hf O O Hf O O O O O Hf O O O O O O Tm O Tm O Tm O C O O O O O O O C Tm O O Tm Tm", "tags": "000001100110010111111111100010001000000110111110011101001001010011111110221112121112121112222121111112212212211121221112221222122211222211122112111111111111111111111", "positions_angstrom": [[9.438, 1.567, 7.164], [3.667, 6.087, 7.324], [10.252, 8.343, 5.544], [7.912, 2.169, 7.317], [0.241, 3.894, 8.445], [0.851, 7.892, 11.752], [5.718, 3.205, 16.148], [0.986, 3.529, 7.072], [6.335, 0.138, 7.079], [5.639, 6.456, 9.035], [5.108, 1.061, 11.709], [3.45, 8.221, 8.847], [4.907, 9.695, 5.187], [0.99, 1.929, 10.848], [9.073, 8.654, 8.043], [0.243, 3.84, 12.61], [1.101, 5.17, 12.121], [6.869, 10.285, 10.352], [0.893, 5.234, 10.486], [6.514, 0.751, 14.06], [2.411, 7.842, 11.506], [7.208, 8.97, 11.242], [6.944, 5.419, 13.621], [4.784, 5.345, 10.755], [10.155, 4.935, 9.501], [6.342, 1.71, 7.434], [2.511, 9.424, 8.257], [1.383, 8.343, 5.747], [0.378, 9.197, 12.637], [2.467, 2.821, 7.194], [5.47, 8.047, 7.127], [5.261, 2.635, 6.618], [5.336, 5.596, 13.865], [9.355, 0.16, 6.384], [1.267, 4.969, 6.398], [10.402, 2.577, 6.308], [9.43, 6.233, 8.784], [3.481, 10.419, 5.599], [10.253, 1.352, 8.558], [1.768, 10.335, 9.362], [6.078, 8.286, 12.144], [2.72, 5.62, 6.077], [2.548, 1.449, 14.635], [9.014, 4.115, 10.309], [7.215, 2.432, 11.122], [7.711, 6.72, 14.214], [0.631, 2.28, 12.405], [7.583, 8.795, 5.798], [6.082, 9.27, 6.263], [6.216, 1.262, 10.53], [5.149, 1.331, 13.342], [9.291, 7.741, 9.36], [2.229, 6.995, 5.313], [9.839, 10.473, 10.614], [9.071, 9.065, 6.455], [2.196, 9.582, 5.028], [9.927, 1.237, 12.886], [1.453, 8.596, 7.353], [3.56, 4.339, 5.411], [7.964, 7.912, 10.285], [3.37, 10.364, 7.239], [0.076, 7.987, 10.297], [4.518, 7.212, 8.136], [3.714, 2.834, 6.098], [7.264, 5.026, 12.071], [5.162, 8.46, 15.612], [9.746, 10.253, 12.217], [7.541, 3.99, 10.882], [1.938, 2.01, 13.264], [0.51, 0.766, 9.827], [5.848, 1.765, 9.02], [3.457, 1.497, 5.168], [0.496, 10.687, 21.528], [4.0, 2.913, 21.736], [2.876, 2.737, 15.633], [8.27, 9.555, 12.437], [7.733, 6.813, 17.317], [7.499, 1.441, 23.117], [5.726, 1.501, 19.382], [7.494, 10.686, 21.53], [3.908, 0.657, 14.168], [9.301, 3.374, 16.242], [0.605, 1.98, 18.286], [5.746, 7.847, 23.548], [5.884, 3.106, 18.199], [3.998, 1.439, 23.116], [2.24, 3.144, 17.851], [7.44, 10.749, 19.361], [2.099, 6.513, 16.854], [2.247, 9.278, 22.013], [9.247, 4.031, 22.032], [9.245, 5.405, 23.502], [2.248, 2.591, 23.552], [9.181, 8.429, 17.239], [5.747, 9.277, 22.012], [0.218, 10.746, 19.482], [4.323, 4.115, 14.999], [4.103, 5.624, 19.326], [7.681, 5.821, 19.362], [0.543, 5.628, 19.483], [4.126, 10.694, 19.454], [7.496, 6.697, 23.127], [3.996, 6.698, 23.126], [5.886, 6.723, 19.497], [9.246, 7.846, 23.548], [5.745, 10.652, 23.48], [4.132, 6.619, 17.592], [2.245, 5.405, 23.501], [5.748, 4.029, 22.033], [10.525, 6.973, 16.457], [0.255, 9.626, 17.788], [3.202, 1.426, 18.132], [0.496, 6.697, 23.126], [6.564, 4.587, 9.64], [3.995, 5.437, 21.547], [0.498, 1.441, 23.116], [9.451, 6.814, 19.24], [7.494, 9.459, 17.881], [2.897, 8.291, 15.935], [0.496, 5.439, 21.546], [5.746, 5.406, 23.501], [7.497, 5.439, 21.546], [2.146, 6.715, 19.021], [0.497, 2.916, 21.737], [9.25, 10.65, 23.481], [2.246, 7.847, 23.546], [7.553, 1.776, 17.587], [3.997, 8.161, 21.731], [0.496, 8.16, 21.729], [9.247, 9.276, 22.013], [0.933, 4.776, 17.619], [4.179, 9.544, 17.887], [2.249, 4.029, 22.032], [9.248, 2.589, 23.554], [7.496, 8.16, 21.73], [7.499, 2.915, 21.738], [9.05, 1.497, 19.642], [2.23, 4.122, 19.825], [9.21, 2.923, 18.194], [5.75, 2.59, 23.555], [2.248, 10.652, 23.481], [9.186, 9.514, 19.932], [5.79, 9.482, 19.921], [3.992, 10.686, 21.528], [4.052, 4.077, 17.932], [3.988, 6.766, 12.306], [3.771, 8.116, 13.937], [5.73, 8.123, 17.864], [0.338, 6.555, 12.583], [7.023, 8.85, 14.252], [2.623, 5.148, 12.585], [3.966, 8.283, 15.144], [4.952, 2.92, 13.535], [5.701, 4.244, 19.895], [8.634, 9.078, 15.508], [7.546, 4.322, 18.024], [2.844, 5.399, 15.514], [9.371, 4.263, 19.809], [1.596, 10.988, 15.435], [5.613, 5.437, 9.862], [8.847, 5.54, 15.9], [7.601, 4.245, 14.513], [2.165, 9.986, 19.78], [7.534, 2.304, 15.393], [2.241, 10.065, 17.128]]}, "notes_on_the_results": {"known_limit": "Where our DFT code holds a lanthanide's 4f shell in the core, it uses pslibrary's PAW files with an added f projector. That projector was set by agreement with VASP, so a repeat in VASP isn't wholly independent. "}, "run_times": ["melt and quench of 2 cells with the learned potential PET-MAD, 64 runs (165 atoms): 2,733 to 6,020 s each on 4 vCPUs (AMD EPYC).", "r²SCAN relaxation in our DFT code, 126 runs (165 atoms): 150 to 1,183 s each on 16 vCPUs (AMD EPYC, Intel Xeon).", "HSE06 single point in our DFT code, 4 runs (165 atoms): 540 to 1,807 s each on 16 vCPUs (AMD EPYC, Intel Xeon)."]}